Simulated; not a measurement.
{"film": "amorphous In–Zn oxide (In:Zn = 1:3)", "defect": "one added H", "method": "Plane-wave PAW DFT in VASP 6.6.1, with the potentials In_d, Ga_d_GW, Zn, O and H, at 450 eV, in a periodic amorphous cell of about 72 metal atoms, made self-consistent at the one k-point (¼, ¼, ¼). Each run begins with a rough one in PBEsol, which in a charged cell gives a BRMIX warning, as it starts from neutral atoms. Every run is a single point at a structure that r²SCAN relaxed in our DFT code, in a cell that a learned potential had quenched. A defect's structure is a minimum from a search about one site. It needn't be the lowest there, nor its charge the stable one. The cell has one defect for about 100 O, and a uniform background cancels any charge. Its O are matched to the perfect film's by the least movement, which also names any vacant site, and a distance from the defect is from the nearest of that site and its H. r²SCAN and LAK are meta-GGAs, and HSE06 is a screened hybrid. A quadrupole coupling, as NMR sees it, is C_Q = eQV_zz/h, where V_zz is the largest principal value in size of the electric field gradient at the nucleus, with the atoms at rest and no spin. η is that tensor's asymmetry, from 0 to 1, and near 1 the sign of C_Q means little. Q is 2.85783 for ²H, −25.58 for ¹⁷O, 772 for ¹¹⁵In, 107 for ⁷¹Ga and 122 for ⁶⁷Zn, in mb (Pyykkö, Mol. Phys. 116, 1328, 2018), the last good to 8%. The cores are frozen, so their polarisation is left out. The atoms described are any H, any hydroxyl's O, the nearest metal to any H on metal and, where electrons are trapped, the nearby metal or pair of metals whose spheres gain most s electrons in r²SCAN. Beside an H, those must also match the metals that hold the electrons in our DFT code. If that leaves no O or no metal, the most changed one is added, which is that within 4 Å whose 1s level the defect moves most, up or down. In, Ga and Zn count as bonded to O within 2.65, 2.35 and 2.5 Å, and to H within 2.45, 2.2 and 2.25, and H to O within 1.3.", "film's_making": "The film is modelled by 7 cubic, periodic and stoichiometric cells of 153 atoms, with no surface and no hydrogen of their own. A learned potential cooled each from a melt, at 30 K/ps from 1,900 to 700 K, at no pressure. Most compositions were cooled more slowly, but those like this one then tend to crystallise. 3 more of this film's cells were dropped for beginning to crystallise. r²SCAN relaxed the cells to zero pressure, though a cube keeps a shear stress of about 1 GPa, and aged them: it put a vacancy (neutral, and +2) or a proton at each O, or a hydride beside each metal atom, relaxed, undid that and relaxed again, and kept any form that was over 0.04 eV lower with no O–O or metal–metal bond. A wider search can still find lower ones. A sputtered or ALD film isn't made so, and its structure may differ.", "known_errors": "Against PySCF's r²SCAN with all electrons in 11 small molecules, the gradients at In, Ga and Zn were on average 10 to 12% too small with the usual potentials, and 2 to 4% with semicore ones, which free the next s and p shells. With either they were about 4% too small at O, and 3% too large at H. In four cells of amorphous InGaZnO₄, semicore potentials raised In's by 10%, Ga's by 9% and Zn's by 4%. No value here is corrected for that. In five defects' cells with the usual potentials, a cutoff of 600 eV or four k-points moved an element's in r²SCAN by under 1% on average. No larger cell was tried, and no second code has repeated a film.", "lab_check": "Against seven measured couplings of Zn, Ga and O in crystalline oxides and hydroxides, r²SCAN's median miss was 20%, which misses our bar of 15%, LAK's 20% and HSE06's 18%. r²SCAN's were 20 to 26% too small at three Ga, 43% at the one Zn, and up to 17% too large at three O. With semicore potentials, which we tried afterwards, its median miss was 18%. We found none at In or H, or in a film.", "series": "Quadrupole couplings: added H atoms in amorphous In–Zn oxide (In:Zn = 1:3)", "cell": {"name": "cell 7, site 129", "atoms_with_no_defect": "In18 Zn54 O81", "side_Å": 12.42, "film's_density_g/cm³": 6.03}, "charge": "+1", "hydrogen_is": "a hydroxyl", "atoms_within_4_Å_of_the_defect_or_described_below,_by_their_numbers_in_this_cell,_xyz_in_Å": "H 153: 0.00 0.00 0.00; O 142: 0.17 -0.32 -0.90; O 129: 0.65 0.89 1.70; Zn 32: -0.81 -0.51 1.95; Zn 59: 1.36 1.22 -1.39; O 145: -0.22 -2.23 1.10; Zn 23: 0.73 -2.25 -0.81; Zn 31: -1.39 -0.86 -2.09; Zn 36: 2.36 -0.11 1.40; O 126: 0.41 2.80 -0.69; O 116: -2.54 0.19 1.43; O 95: 2.90 0.67 -0.38; Zn 28: -1.29 2.58 -1.55; O 137: -1.69 0.97 -2.63; In 8: 0.48 3.02 1.41; O 133: -2.70 -2.03 -1.15; Zn 47: -1.71 -3.24 0.04; O 76: -0.22 -2.05 -3.05; O 104: 2.64 -2.37 -1.06; Zn 44: -3.63 -0.96 0.15; O 91: -1.73 3.04 1.68; O 79: 2.47 -1.75 2.45; Zn 57: 0.47 1.23 3.71; O 120: -0.42 -0.63 3.86; O 84: 1.69 1.58 -3.19", "nuclei": [{"nucleus": "²H of atom 153", "is": "a hydroxyl's H", "neighbours_(and_how_many_O_each_metal_has)": "nearest O at 0.971 and 2.02 Å; its O has Zn at 2.01 Å (4 O), Zn at 2.01 Å (5 O), Zn at 2.04 Å (4 O)", "C_Q_MHz": {"r²SCAN": 0.278, "LAK": 0.278, "HSE06": 0.28}, "η": {"r²SCAN": 0.04, "LAK": 0.05, "HSE06": 0.04}}, {"nucleus": "¹⁷O of atom 142", "is": "a hydroxyl's O", "neighbours_(and_how_many_O_each_metal_has)": "Zn at 2.01 Å (4 O), Zn at 2.01 Å (5 O), Zn at 2.04 Å (4 O); H at 0.971 Å", "from_the_defect_Å": 0.97, "in_the_perfect_film": "Zn at 1.94 Å (4 O), Zn at 1.95 Å (5 O), Zn at 1.96 Å (4 O), Zn at 2.04 Å (4 O)", "moved_from_there_Å": 0.26, "in_the_perfect_film_in_r²SCAN": {"C_Q_MHz": -1.63, "η": 0.85}, "C_Q_MHz": {"r²SCAN": -5.91, "LAK": -6.24, "HSE06": -5.99}, "η": {"r²SCAN": 0.43, "LAK": 0.37, "HSE06": 0.43}}, {"nucleus": "⁶⁷Zn of atom 32", "is": "the most changed metal within 4 Å", "neighbours": "O at 1.95, 1.95, 2.01 and 2.04 Å; nearest metal Zn at 2.78 Å", "from_the_defect_Å": 2.17, "in_the_perfect_film": "O at 1.96, 1.97, 2.02 and 2.04 Å; nearest metal Zn at 3.02 Å", "moved_from_there_Å": 0.78, "in_the_perfect_film_in_r²SCAN": {"C_Q_MHz": 14.6, "η": 0.25}, "C_Q_MHz": {"r²SCAN": 10.5, "LAK": 10.8, "HSE06": 10.8}, "η": {"r²SCAN": 0.98, "LAK": 0.96, "HSE06": 0.97}}], "other_atoms_within_4_Å": {"columns": "the atom (and its neighbours), its distance from the defect in Å, C_Q in MHz in the perfect film in r²SCAN, the same here in r²SCAN, LAK and HSE06, and η here in r²SCAN", "rows": ["O 129 (InZn3) 2.02 -2.20 -2.12 -2.00 -2.28 0.85", "Zn 59 (4 O) 2.30 -14.4 -16.9 -17.1 -17.7 0.90", "O 145 (Zn5) 2.49 1.57 -2.00 -1.94 -2.03 0.65", "Zn 23 (5 O) 2.50 23.6 21.4 21.8 21.6 0.27", "Zn 31 (4 O) 2.66 -10.8 21.1 21.7 21.7 0.69", "Zn 36 (4 O) 2.74 21.5 22.3 22.8 22.6 0.47", "O 126 (InZn3) 2.92 -1.96 -1.47 -1.32 -1.58 0.40", "O 116 (In2Zn2) 2.92 1.57 1.66 1.60 1.75 0.86", "O 95 (Zn4) 3.00 -1.45 -1.21 -1.21 -1.25 0.64", "Zn 28 (4 O) 3.27 24.6 27.0 27.6 27.4 0.64", "O 137 (InZn3) 3.27 -1.77 -2.13 -2.10 -2.10 0.53", "In 8 (6 O) 3.37 -104 -78 -77 -80 0.43", "O 133 (InZn3) 3.57 -0.67 0.79 0.78 0.83 0.24", "Zn 47 (4 O) 3.66 24.9 23.0 23.4 23.6 0.65", "O 76 (InZn3) 3.68 3.30 3.31 3.01 3.46 0.18", "O 104 (Zn4) 3.70 -2.05 -2.12 -2.05 -2.16 0.15", "Zn 44 (4 O) 3.76 16.9 18.1 18.5 18.4 0.37", "O 91 (In2Zn2) 3.88 -3.41 -3.18 -3.00 -3.44 0.56", "O 79 (InZn3) 3.89 -2.61 -2.17 -2.10 -2.19 0.41", "Zn 57 (5 O) 3.93 10.3 -7.5 -7.6 -7.6 0.80", "O 120 (InZn3, was InZn2) 3.93 -3.40 3.62 3.52 3.72 0.09", "O 84 (Zn3) 3.95 4.28 3.44 3.11 3.66 0.82"]}, "run_times": ["r²SCAN ground state, with core levels and field gradients, in VASP, 2 runs (153 to 154 atoms): 349 to 355 s each on 16 vCPUs (Intel Xeon).", "LAK ground state, with core levels and field gradients, in VASP (154 atoms): 659 s on 16 vCPUs (AMD EPYC).", "HSE06 ground state, with core levels and field gradients, in VASP (154 atoms): 2,472 s on 16 vCPUs (Intel Xeon)."]}